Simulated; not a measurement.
{"formula": "La3Cu2Ge3", "space_group": "Cmcm", "property": "magnetic ground state among collinear orders", "method": {"name": "r²SCAN", "program": "dft", "known_error": "On metals with no moment on V to Ni or in an f shell in our tests, it told rightly whether a magnet has a net moment or is an antiferromagnet in 4 of 7, gave moments to 7 of 18 that have no magnetic order, and made weak magnets' moments several times too large. Its competing phases and elements may have used any of our builds. Put on one zero, their energies agreed within 0.13 meV per atom in nine of ten, but about one magnetic run in fifty ended in another state."}, "caution": "Some of these results are doubtful; see the notes after them.", "structure": {"cell": {"a": 4.301, "b": 11.137, "c": 15.567}, "sites": [["La", "4c", 0, 0.0725, 0.25], ["La", "8f", 0, 0.358, 0.0953], ["Cu", "8f", 0, 0.3519, 0.6167], ["Ge", "4c", 0, 0.7854, 0.25], ["Ge", "8f", 0, 0.083, 0.0541]], "relaxed_in": "r²SCAN", "starting_structure": "a calculated one from the Alexandria database"}, "values": {"magnetic_order": "none", "kind_of_order_is_decided_in_this_method": true, "net_moment_μB_per_formula_unit": 0.0}, "ground_state": {"method": "r²SCAN", "program": "dft", "energy_above_hull_meV_per_atom": 65}, "notes_on_the_results": {"notes": ["The crystal's relaxation moved far from the starting structure.", "No lower state came from starting with parallel or opposed spins. The first, coarse run had moments, which died in the relaxation."]}}